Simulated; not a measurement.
{"formula": "KNaPtH6", "space_group": "P312", "property": "relaxed structure and formation energy", "method": {"name": "r²SCAN", "program": "dft", "known_error": "On compounds other than oxides and halides in our tests, it missed measured formation enthalpies by 0.06 eV per atom and volumes by 1.6% on average. Its competing phases and elements may have used any of our builds. Put on one zero, their energies agreed within 0.13 meV per atom in nine of ten, but about one magnetic run in fifty ended in another state."}, "notes": ["A learned potential took the relaxation's first steps, and DFT finished it. No distortion of lower symmetry was looked for, except any that an order of spins or orbitals brings, so the crystal may be unstable against one.", "The values with spin–orbit coupling rest on a further run, with no atom moved. All the others leave it out.", "The hull is built from a list of measured and predicted phases of these elements, in the same method. Most of those were relaxed by a learned potential and then loosely by DFT, which in a few left the potential's cell as it was.", "In our tests the cohesive energies of 22 transition metals missed by 0.4 eV per atom on average, and a compound carries its elements' errors in proportion.", "The formation energy leaves out zero-point energy, which matters with so much hydrogen.", "The formation energy is relative to bcc K, bcc Na, fcc Pt and H₂ molecules.", "Our list of phases has no other structure of this formula, so none was compared.", "The gap in r²SCAN is typically 20 to 30% too narrow, by our tests.", "With spin–orbit coupling a gap in r²SCAN is usually too narrow, so it needn't be nearer the real one than the gap without."], "values": {"formation_energy_eV_per_atom": -0.383, "energy_above_hull_meV_per_atom": 77, "cohesive_energy_eV_per_atom": 2.78, "band_gap_eV": 4.31, "gap_is_direct": false, "least_direct_gap_eV": 4.67, "density_g_per_cm3": 3.36, "volume_Å3_per_atom": 14.46, "magnetic_order": "none", "formation_energy_with_spin_orbit_eV_per_atom": -0.385, "band_gap_with_spin_orbit_eV": 4.12, "least_direct_gap_with_spin_orbit_eV": 4.63, "dimensions_of_bonding": 3, "is_polar": false, "nearest_neighbours_Å": {"Pt–H": 1.63, "Na–H": 2.28, "K–H": 2.64}, "neighbours": {"K": "6 H at 2.64 Å", "Na": "6 H at 2.28 Å", "Pt": "6 H at 1.63 Å [PtH₆ octahedron]", "H": "1 Pt at 1.63 Å, 1 Na at 2.28 Å and 1 K at 2.64 Å"}, "shortest_distances_of_other_pairs_Å": {"Na–Pt": 3.08}, "lowest_mixture_of_other_formulas": [{"formula": "K2PtH6", "space_group": "Fm-3m", "share_of_atoms": 0.5, "formation_energy_eV_per_atom": -0.484, "structure_is_from": "the Materials Project"}, {"formula": "Na2PtH6", "space_group": "Fm-3m", "share_of_atoms": 0.5, "formation_energy_eV_per_atom": -0.436, "structure_is_from": "the Materials Project"}], "energy_above_that_mixture_meV_per_atom": 77}, "structure": {"cell": {"a": 5.329, "c": 5.294}, "sites": [["K", "1a", 0, 0, 0], ["Na", "1d", "1/3", "2/3", 0.5], ["Pt", "1f", "2/3", "1/3", 0.5], ["H", "6l", 0.4212, 0.0889, 0.6852]], "relaxed_in": "r²SCAN", "before_relaxation": {"source": "a calculated one from the Alexandria database", "space_group": "P312", "cell": {"a": 5.319, "c": 5.184}, "sites": [["K", "1a", 0, 0, 0], ["Na", "1d", "1/3", "2/3", 0.5], ["Pt", "1f", "2/3", "1/3", 0.5], ["H", "6l", 0.4198, 0.087, 0.6921]]}}, "notes_on_the_results": {"notes": ["Through its 6 H, Na shares edges with 3 Pt. Through its 6 H, Pt shares edges with 3 Na. That count leaves out K.", "No moments survive from a start with parallel spins.", "The band gap is indirect, from a point near k = (0, 0, 0.38) to L. The least direct gap lies at L. Here k is in the reciprocal axes of the conventional cell."]}, "run_times": {"relaxation_and_ground_state": ["The learned potential PET-MAD, first guess at the structure, which DFT may not use (9 atoms): 10 s on 4 vCPUs (AMD EPYC).", "r²SCAN single point, 3 runs (9 atoms): from 7 s (4×4×4 k-mesh) to 13 s (81 k-points, spin-polarised) on 4 vCPUs (Intel Xeon), summing to 32 s.", "r²SCAN relaxation (9 atoms, 81 k-points, 5 steps): 7 s on 4 vCPUs (Intel Xeon).", "r²SCAN single point with band energies, 2 runs (9 atoms, 81 k-points): 7 s (bands at 12 k-points) and 15 s (bands at 67 k-points) on 4 vCPUs (Intel Xeon).", "r²SCAN+SOC single point with band energies (9 atoms, 4×4×4 k-mesh, bands at 11 k-points): 17 s on 4 vCPUs (Intel Xeon).", "r²SCAN+SOC single point with band energies (9 atoms, 4×4×4 k-mesh, with a search for the band edges over many further k-points): 6 s on 16 vCPUs (Intel Xeon).", "Together these used 7.5 vCPU-minutes."]}}